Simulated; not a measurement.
{"formula": "BiZrS2", "space_group": "C2/c", "property": "electric field gradients and quadrupole couplings", "method": {"name": "r²SCAN", "program": "dft", "known_error": "In our tests on 74 crystals, 83 quadrupole couplings of various elements lay typically 10% from the measured ones, and within 25% four times in five, though small ones can be far off."}, "notes": ["The gradients are for atoms at rest. Vzz is the tensor's principal value of largest size. A coupling is the size of eQVzz/h, for the isotope's tabulated quadrupole moment Q (Stone, IAEA, INDC(NDS)-0833, 2021, and for Bi arXiv:2503.19488). The gradients are calculated with harder PAW data than usual, which can change the gradients at elements other than Bi by about a tenth.", "Spin–orbit coupling is left out, which can move the gradients at and beside Bi. In our tests it moved some heavy elements' by next to nothing, and Bi's in Bi₂Se₃ by over half."], "caution": "Some of these results are doubtful; see the notes after them.", "structure": {"cell": {"a": 17.7, "b": 3.567, "c": 6.262, "beta": 96.44}, "sites": [["Bi", "4e", 0, 0.1624, 0.25], ["Zr", "4c", 0.25, 0.25, 0], ["S", "8f", 0.1628, 0.247, 0.3041]], "relaxed_in": "r²SCAN", "starting_structure": "a calculated one from the Alexandria database"}, "values": {"sites": {"Bi": {"Vzz_1e21_V_per_m2": 77.1, "asymmetry": 0.04, "Vzz_axis": "towards a neighbouring S", "isotope": "209Bi", "quadrupole_coupling_size_MHz": 786, "highest_NQR_line_MHz": 131}, "Zr": {"Vzz_1e21_V_per_m2": -4.26, "asymmetry": 0.21, "isotope": "91Zr", "quadrupole_coupling_size_MHz": 18.1, "highest_NQR_line_MHz": 5.39}, "S": {"Vzz_1e21_V_per_m2": 5.36, "asymmetry": 0.05, "isotope": "33S", "quadrupole_coupling_size_MHz": 8.99, "highest_NQR_line_MHz": 4.5}}}, "ground_state": {"method": "r²SCAN", "program": "dft", "energy_above_hull_meV_per_atom": 115, "magnetic_order": "none"}, "notes_on_the_results": {"notes": ["By Löwdin's projections, Bi's p orbital along the axis of Vzz holds 0.71 electrons, and the two across it 1.05 each on average. These counts move charge from anions to cations, so they compare only between sites with like neighbours, and to about 0.03 electron. In our tests such counts followed large changes of a gradient, but not always those of about 10%.", "At Zr and S, a coarser mesh of k-points may change the gradient by up to a quarter, or by 0.04 × 10²¹ V/m² where it is small."]}, "run_times": {"this_property": ["r²SCAN single point with electric field gradients, 2 runs (8 atoms, 800 eV cutoff): 50 s (972 k-points) and 93 s (2,112 k-points) on 16 vCPUs (Intel Xeon).", "r²SCAN single point (8 atoms, 480 k-points): 21 s on 16 vCPUs (Intel Xeon).", "Together these used 44 vCPU-minutes."]}}